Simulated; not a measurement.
{"formula": "Ti5AgGa3", "space_group": "P6_3/mcm", "property": "magnetic moments under pressure", "method": {"name": "r²SCAN, from cells of slightly less and more volume with the shape and atoms relaxed, at 0 K", "program": "dft", "known_error": "In our tests of r²SCAN on three strongly magnetic metals, the net moment's fall with pressure was within 12% of the measured one in two of them, but three times too small in YFe₂, and in 29 crystals whose d ln m/d ln V was 1 or more, another meta-GGA found no magnetic order in half, and typically differed by a factor of two in the rest."}, "notes": ["The remaining notes are on the crystal's structure and ground state.", "r²SCAN can give a metal moments that are too large, or that the real one lacks, and can choose the wrong order."], "caution": "The crystal's structure or ground state is in some doubt; see the notes after the results.", "structure": {"cell": {"a": 7.868, "c": 5.419}, "sites": [["Ti", "4d", "1/3", "2/3", 0], ["Ti", "6g", 0.3243, 0, 0.25], ["Ag", "2b", 0, 0, 0], ["Ga", "6g", 0.6526, 0, 0.25]], "relaxed_in": "r²SCAN", "starting_structure": "a calculated one from the Alexandria database"}, "values": {"log_moment_slope_with_log_volume": 4.27, "hydrostatic_bulk_modulus_GPa": 121}, "ground_state": {"method": "r²SCAN", "program": "dft", "energy_above_hull_meV_per_atom": 71, "magnetic_order": "ferromagnetic"}, "notes_on_the_results": {"notes": ["With 2% less and more volume (steps of 0.02 in ln V), and the shape and atoms relaxed, in the same magnetic order, the pressure changes by +2.51 and −2.32 GPa, which is a bulk modulus of 121 GPa. Each 1% of volume changes a by 0.32% and c by 0.36%.", "The integral of the spin density's size, which is 0.22 μB per atom, changes by −9.57% when squeezed and by +7.52% when stretched, so d ln m/d ln V is 4.27. The net moment changes by −0.102 and +0.068 μB per formula unit.", "The remaining notes are on the crystal's structure and ground state.", "In its magnetic order, a distortion shifts atoms by up to 0.02 Å, which is averaged out in the structure that is given."]}, "run_times": {"this_property": ["r²SCAN relaxation in a fixed cell, 5 runs (18 atoms, 324 k-points, spin-polarised): from 50 s (1 step) to 3.5 min (3 steps) on 16 vCPUs (Intel Xeon), summing to 11 min."]}}